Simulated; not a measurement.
{"series": "Guests put into the same voids of amorphous NbN", "what_changes": "the guest", "about": "These values are gathered from the members' own records, and the series may have further members that aren't given here. A pair of members is compared in the methods that have both. The methods disagree on it if two put it in opposite orders, each by more than any stated margin, and it's otherwise too close to tell if one is within that margin. Signs are counted likewise. A percentage is null where the mean size is within the margin. Agreement between methods doesn't show that they're right.", "quantities": [{"quantity": "the mean solution energy of an extra atom that was put into a void, against its element, in eV", "methods_and_checks": ["Plane-wave PAW DFT, on paths that a learned potential proposed, in cells of 100 to 120 atoms that learned potentials quenched. The other methods are single points on them, and PBEsol's and RPBE's are scaled to their own volumes. This missed its check. It rests on three loose measurements of Cu's activation energy, with a mark of 25% on average. The last probably includes the energy of solution, and our mean top over the element is 58% under it. We found no value that we could use for amorphous Ta–N, Ta–Si–N, Ti–Si–N, W–N or a carbide. In 32 scored cases in metallic glasses the same barrier was on average 53% off, and too low in all. So these single hops' barriers and rates shouldn't be taken for those of long-range diffusion. No solution energy was checked. Sites differ, so in nitrides and carbides a case's mean solution energy has a standard error of about 0.24 eV (34% of its typical size), and its mean barrier one of 0.23 eV (18%). In other hosts those are 0.16 eV (26%) and 0.18 eV (16%)."], "members": [{"member": "Li", "note": "Its record has doubts on 2 of 6 places.", "PBEsol": -0.75, "RPBE": -0.56}, {"member": "Be", "note": "Its record has doubts on 2 of 6 places.", "r²SCAN": -0.46, "PBEsol": -0.52, "RPBE": -0.33}, {"member": "B", "r²SCAN": 0.33, "PBEsol": 0.14, "RPBE": 0.41}, {"member": "Na", "note": "Its record has doubts on 3 of 6 places.", "PBEsol": 1.02, "RPBE": 1.26}, {"member": "Mg", "note": "Its record has doubts on 3 of 6 places.", "PBEsol": 0.07, "RPBE": 0.28}, {"member": "Al", "note": "In 1 of 6 places it took a host atom's site. Its record has doubts on 2 of 6 places.", "PBEsol": -0.28, "RPBE": 0.14}, {"member": "Si", "note": "In 1 of 6 places it took a host atom's site. Its record has doubts on 2 of 6 places.", "r²SCAN": 0.55, "PBEsol": 0.32, "RPBE": 0.66}, {"member": "P", "note": "In 1 of 6 places it took a host atom's site. Its record has doubts on 1 of 6 places.", "PBEsol": 0.58}, {"member": "K", "note": "In 1 of 6 places it took a host atom's site. Its record has doubts on 2 of 6 places.", "r²SCAN": 2.17, "PBEsol": 2.05, "RPBE": 2.68}, {"member": "Ti", "note": "Its record has doubts on 2 of 6 places.", "PBEsol": -1.71, "RPBE": -1.09}, {"member": "V", "note": "Its record has doubts on 3 of 6 places.", "PBEsol": -0.81, "RPBE": -0.29}, {"member": "Cr"}, {"member": "Mn"}, {"member": "Fe"}, {"member": "Co"}, {"member": "Ni"}, {"member": "Cu", "note": "In 2 of 6 places it took a host atom's site. Its record has doubts on 4 of 6 places.", "r²SCAN": 0.52, "PBEsol": 0.24, "RPBE": 0.68}, {"member": "Zn", "note": "Its record has doubts on 4 of 6 places.", "PBEsol": 0.85, "RPBE": 1.21}, {"member": "Ga"}, {"member": "Ge", "note": "In 1 of 6 places it took a host atom's site. Its record has doubts on 1 of 6 places.", "r²SCAN": 1.28, "PBEsol": 0.81, "RPBE": 1.33}, {"member": "Y", "note": "In 1 of 6 places it took a host atom's site. Its record has doubts on 3 of 6 places.", "r²SCAN": -1.2}, {"member": "Zr", "note": "Its record has doubts on 2 of 6 places.", "PBEsol": -1.23, "RPBE": -0.67}, {"member": "Nb", "note": "In 1 of 6 places it took a host atom's site. Its record has doubts on 3 of 6 places.", "r²SCAN": -0.18, "PBEsol": -0.53, "RPBE": 0.07}, {"member": "Mo", "note": "In 1 of 6 places it took a host atom's site. Its record has doubts on 2 of 6 places.", "PBEsol": 0.46, "RPBE": 0.98}, {"member": "Ru", "note": "In 2 of 6 places it took a host atom's site. Its record has doubts on 2 of 6 places.", "r²SCAN": 0.5, "RPBE": 0.63}, {"member": "Rh", "note": "In 2 of 6 places it took a host atom's site. Its record has doubts on 1 of 6 places.", "RPBE": 0.33}, {"member": "Pd", "note": "In 3 of 6 places it took a host atom's site. Its record has doubts on 2 of 6 places.", "r²SCAN": 0.53, "PBEsol": 0.35}, {"member": "Ag", "note": "In 1 of 6 places it took a host atom's site. Its record has doubts on 3 of 6 places.", "PBEsol": 1.2, "RPBE": 1.67}, {"member": "In", "note": "In 3 of 6 places it took a host atom's site. Its record has doubts on 3 of 6 places.", "RPBE": 2.05}, {"member": "Sn", "note": "In 2 of 6 places it took a host atom's site. Its record has doubts on 2 of 6 places.", "r²SCAN": 1.64, "PBEsol": 1.18, "RPBE": 1.81}, {"member": "Sb", "note": "In 2 of 6 places it took a host atom's site. Its record has doubts on 3 of 6 places.", "r²SCAN": 1.68, "PBEsol": 1.27, "RPBE": 1.81}, {"member": "La", "note": "In 3 of 6 places it took a host atom's site. Its record has doubts on 1 of 6 places.", "PBEsol": -0.62, "RPBE": -0.11}, {"member": "Hf", "note": "In 2 of 6 places it took a host atom's site. Its record has doubts on 3 of 6 places.", "r²SCAN": -1.63, "PBEsol": -1.8, "RPBE": -1.28}, {"member": "Ta", "note": "In 1 of 6 places it took a host atom's site. Its record has doubts on 3 of 6 places.", "PBEsol": -0.36, "RPBE": 0.2}, {"member": "W", "note": "In 1 of 6 places it took a host atom's site. Its record has doubts on 4 of 6 places.", "PBEsol": 0.77, "RPBE": 1.31}, {"member": "Re", "note": "In 2 of 6 places it took a host atom's site. Its record has doubts on 5 of 6 places.", "RPBE": 1.09}, {"member": "Ir", "note": "In 2 of 6 places it took a host atom's site. Its record has doubts on 4 of 6 places.", "r²SCAN": 0.71, "PBEsol": 0.59, "RPBE": 0.85}, {"member": "Pt", "note": "In 1 of 6 places it took a host atom's site. Its record has doubts on 3 of 6 places.", "PBEsol": 0.34, "RPBE": 0.65}, {"member": "Au", "note": "In 1 of 6 places it took a host atom's site. Its record has doubts on 3 of 6 places.", "r²SCAN": 0.92, "PBEsol": 0.67, "RPBE": 1.13}, {"member": "Bi", "note": "In 3 of 6 places it took a host atom's site. Its record has doubts on 2 of 6 places.", "r²SCAN": 2.25, "PBEsol": 1.88, "RPBE": 2.37}]}, {"quantity": "the mean barrier of the lowest single hop that was found from where it came to rest, in eV", "methods_and_checks": ["Plane-wave PAW DFT, on paths that a learned potential proposed, in cells of 100 to 120 atoms that learned potentials quenched. The other methods are single points on them, and PBEsol's and RPBE's are scaled to their own volumes. This missed its check. It rests on three loose measurements of Cu's activation energy, with a mark of 25% on average. The last probably includes the energy of solution, and our mean top over the element is 58% under it. We found no value that we could use for amorphous Ta–N, Ta–Si–N, Ti–Si–N, W–N or a carbide. In 32 scored cases in metallic glasses the same barrier was on average 53% off, and too low in all. So these single hops' barriers and rates shouldn't be taken for those of long-range diffusion. No solution energy was checked. Sites differ, so in nitrides and carbides a case's mean solution energy has a standard error of about 0.24 eV (34% of its typical size), and its mean barrier one of 0.23 eV (18%). In other hosts those are 0.16 eV (26%) and 0.18 eV (16%)."], "members": [{"member": "Li", "note": "Its record has doubts on 2 of 6 places.", "r²SCAN": 1.28, "PBEsol": 1.2, "RPBE": 1.22}, {"member": "Be", "note": "Its record has doubts on 2 of 6 places.", "r²SCAN": 1.46, "PBEsol": 1.41, "RPBE": 1.3}, {"member": "B", "r²SCAN": 1.26, "PBEsol": 1.36, "RPBE": 1.16}, {"member": "Na", "note": "Its record has doubts on 3 of 6 places.", "r²SCAN": 1.76, "PBEsol": 1.86, "RPBE": 1.6}, {"member": "Mg", "note": "Its record has doubts on 3 of 6 places.", "r²SCAN": 1.51, "PBEsol": 1.36}, {"member": "Al", "note": "In 1 of 6 places it took a host atom's site. Its record has doubts on 2 of 6 places.", "r²SCAN": 1.64, "PBEsol": 1.61, "RPBE": 1.47}, {"member": "Si", "note": "In 1 of 6 places it took a host atom's site. Its record has doubts on 2 of 6 places.", "PBEsol": 1.49, "RPBE": 1.42}, {"member": "P", "note": "In 1 of 6 places it took a host atom's site. Its record has doubts on 1 of 6 places.", "r²SCAN": 1.26, "PBEsol": 1.13, "RPBE": 1.19}, {"member": "K", "note": "In 1 of 6 places it took a host atom's site. Its record has doubts on 2 of 6 places.", "r²SCAN": 3.65, "PBEsol": 3.62, "RPBE": 3.32}, {"member": "Ti", "note": "Its record has doubts on 2 of 6 places.", "r²SCAN": 1.46, "PBEsol": 1.48, "RPBE": 1.32}, {"member": "V", "note": "Its record has doubts on 3 of 6 places.", "r²SCAN": 1.74, "PBEsol": 1.84}, {"member": "Cr"}, {"member": "Mn"}, {"member": "Fe"}, {"member": "Co"}, {"member": "Ni"}, {"member": "Cu", "note": "In 2 of 6 places it took a host atom's site. Its record has doubts on 4 of 6 places.", "r²SCAN": 2.08, "PBEsol": 2.1, "RPBE": 1.9}, {"member": "Zn", "note": "Its record has doubts on 4 of 6 places.", "r²SCAN": 1.64, "PBEsol": 1.61, "RPBE": 1.43}, {"member": "Ga", "note": "5 of 6 places gave a value. In 2 of 6 places it took a host atom's site. Its record has doubts on 4 of 6 places.", "r²SCAN": 2.09, "PBEsol": 2.08, "RPBE": 1.9}, {"member": "Ge", "note": "In 1 of 6 places it took a host atom's site. Its record has doubts on 1 of 6 places.", "r²SCAN": 1.76, "PBEsol": 1.81, "RPBE": 1.63}, {"member": "Y", "note": "In 1 of 6 places it took a host atom's site. Its record has doubts on 3 of 6 places.", "r²SCAN": 2.78, "PBEsol": 2.83, "RPBE": 2.49}, {"member": "Zr", "note": "Its record has doubts on 2 of 6 places.", "r²SCAN": 1.85, "PBEsol": 1.83, "RPBE": 1.78}, {"member": "Nb", "note": "In 1 of 6 places it took a host atom's site. Its record has doubts on 3 of 6 places.", "r²SCAN": 1.99, "PBEsol": 1.96, "RPBE": 1.78}, {"member": "Mo", "note": "In 1 of 6 places it took a host atom's site. Its record has doubts on 2 of 6 places.", "r²SCAN": 1.74, "PBEsol": 1.84, "RPBE": 1.59}, {"member": "Ru", "note": "In 2 of 6 places it took a host atom's site. Its record has doubts on 2 of 6 places.", "r²SCAN": 1.7, "PBEsol": 1.75}, {"member": "Rh", "note": "In 2 of 6 places it took a host atom's site. Its record has doubts on 1 of 6 places.", "r²SCAN": 1.67, "PBEsol": 1.61, "RPBE": 1.48}, {"member": "Pd", "note": "In 3 of 6 places it took a host atom's site. Its record has doubts on 2 of 6 places.", "PBEsol": 2.33, "RPBE": 1.96}, {"member": "Ag", "note": "In 1 of 6 places it took a host atom's site. Its record has doubts on 3 of 6 places.", "r²SCAN": 2.09, "PBEsol": 2.12, "RPBE": 1.98}, {"member": "In", "note": "In 3 of 6 places it took a host atom's site. Its record has doubts on 3 of 6 places.", "PBEsol": 2.26, "RPBE": 2.03}, {"member": "Sn", "note": "In 2 of 6 places it took a host atom's site. Its record has doubts on 2 of 6 places.", "r²SCAN": 2.14, "PBEsol": 2.14, "RPBE": 1.93}, {"member": "Sb", "note": "In 2 of 6 places it took a host atom's site. Its record has doubts on 3 of 6 places.", "r²SCAN": 2.43, "PBEsol": 2.33, "RPBE": 2.31}, {"member": "La", "note": "4 of 6 places gave a value. In 3 of 6 places it took a host atom's site. Its record has doubts on 1 of 6 places.", "r²SCAN": 1.78, "PBEsol": 1.84, "RPBE": 1.75}, {"member": "Hf", "note": "In 2 of 6 places it took a host atom's site. Its record has doubts on 3 of 6 places.", "PBEsol": 2.14, "RPBE": 2.07}, {"member": "Ta", "note": "In 1 of 6 places it took a host atom's site. Its record has doubts on 3 of 6 places.", "r²SCAN": 2.05, "PBEsol": 2.05, "RPBE": 1.9}, {"member": "W", "note": "In 1 of 6 places it took a host atom's site. Its record has doubts on 4 of 6 places.", "r²SCAN": 1.97, "PBEsol": 2.0, "RPBE": 1.79}, {"member": "Re", "note": "In 2 of 6 places it took a host atom's site. Its record has doubts on 5 of 6 places.", "r²SCAN": 2.09, "PBEsol": 1.97, "RPBE": 1.87}, {"member": "Ir", "note": "In 2 of 6 places it took a host atom's site. Its record has doubts on 4 of 6 places.", "r²SCAN": 1.88, "PBEsol": 1.9, "RPBE": 1.72}, {"member": "Pt", "note": "In 1 of 6 places it took a host atom's site. Its record has doubts on 3 of 6 places.", "r²SCAN": 1.86, "PBEsol": 1.89, "RPBE": 1.68}, {"member": "Au", "note": "In 1 of 6 places it took a host atom's site. Its record has doubts on 3 of 6 places.", "PBEsol": 2.67, "RPBE": 2.4}, {"member": "Bi", "note": "In 3 of 6 places it took a host atom's site. Its record has doubts on 2 of 6 places.", "r²SCAN": 3.06, "PBEsol": 3.18, "RPBE": 2.9}]}, {"quantity": "the mean energy at that hop's top, against the guest's element, in eV", "methods_and_checks": ["Plane-wave PAW DFT, on paths that a learned potential proposed, in cells of 100 to 120 atoms that learned potentials quenched. The other methods are single points on them, and PBEsol's and RPBE's are scaled to their own volumes. This missed its check. It rests on three loose measurements of Cu's activation energy, with a mark of 25% on average. The last probably includes the energy of solution, and our mean top over the element is 58% under it. We found no value that we could use for amorphous Ta–N, Ta–Si–N, Ti–Si–N, W–N or a carbide. In 32 scored cases in metallic glasses the same barrier was on average 53% off, and too low in all. So these single hops' barriers and rates shouldn't be taken for those of long-range diffusion. No solution energy was checked. Sites differ, so in nitrides and carbides a case's mean solution energy has a standard error of about 0.24 eV (34% of its typical size), and its mean barrier one of 0.23 eV (18%). In other hosts those are 0.16 eV (26%) and 0.18 eV (16%)."]}]}